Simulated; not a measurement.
{"formula": "Mn2CrO5", "space_group": "P2/c", "property": "magnetic ground state among collinear orders", "method": {"name": "r²SCAN+U (U = 1.7 eV on Mn and 1 eV on Cr)", "program": "dft", "known_error": "On oxides and halides with a U in our tests, it told rightly whether a magnet has a net moment or is an antiferromagnet in 158 of 184, missed measured ordered moments by 0.3 μB on average, and gave an order to 10 of 11 that really have none. Its competing phases and elements may have used one too. Put on one zero, their energies agreed within 0.13 meV per atom in nine of ten, but about one magnetic run in fifty ended in another state."}, "notes": ["The moments are spins alone, and a site's is that within a sphere whose radius is about 0.4 of its atom's shortest bond.", "A label such as Mn2 counts that element's sites, in the structure's order.", "In our tests on oxides, the gap in r²SCAN with a U missed measured ones by 0.5 eV on average, and was about as often too wide as too narrow."], "caution": "Some of these results are doubtful; see the notes after them.", "structure": {"cell": {"a": 6.985, "b": 4.961, "c": 9.827, "beta": 110.12}, "sites": [["Mn", "4g", 0.1504, 0.2308, 0.3867], ["Mn", "4g", 0.3388, 0.2359, 0.1282], ["Cr", "4g", 0.2528, 0.2719, 0.7538], ["O", "2e", 0, 0.524, 0.25], ["O", "2f", 0.5, 0.9273, 0.25], ["O", "4g", 0.1159, 0.0597, 0.1576], ["O", "4g", 0.2214, 0.4372, 0.5688], ["O", "4g", 0.2883, 0.096, 0.9441], ["O", "4g", 0.3861, 0.3794, 0.328]], "relaxed_in": "r²SCAN+U (U = 1.7 eV on Mn and 1 eV on Cr)", "starting_structure": "a calculated one from the Open Quantum Materials Database"}, "values": {"magnetic_order": "ferromagnetic", "kind_of_order_is_decided_in_this_method": true, "net_moment_μB_per_formula_unit": 10.0, "magnetisation_T": 1.46, "site_moments_μB": {"Mn2": 2.75, "Mn1": 3.31, "Cr": 2.39, "O2": -0.03, "O1": -0.07, "O6": -0.06, "O4": 0.03}, "list_of_orders_from_another_structure_or_filling": [{"order": "parallel spins", "energy_meV_per_magnetic_atom": 0}, {"order": "spins opposed in none of the Mn–Mn pairs at 2.70 Å, none of the Cr–Mn pairs at 2.92 Å, all of the Mn–Mn pairs at 3.37 Å, none of the Cr–Mn pairs at 3.68 Å and none at 3.72 Å", "energy_meV_per_magnetic_atom": 21}, {"order": "spins opposed in none of the Mn–Mn pairs at 2.70 Å, half of the Cr–Mn pairs at 2.92 Å, half of the Mn–Mn pairs at 3.37 Å, half of the Cr–Mn pairs at 3.68 Å and half at 3.72 Å", "energy_meV_per_magnetic_atom": 34}, {"order": "Cr opposed to Mn (spins opposed in none of the Mn–Mn pairs at 2.70 Å, all of the Cr–Mn pairs at 2.92 Å, none of the Mn–Mn pairs at 3.37 Å, all of the Cr–Mn pairs at 3.68 Å and all at 3.72 Å)", "energy_meV_per_magnetic_atom": 48}, {"order": "spins opposed in all of the Mn–Mn pairs at 2.70 Å, none of the Cr–Mn pairs at 2.92 Å, none of the Mn–Mn pairs at 3.37 Å, all of the Cr–Mn pairs at 3.68 Å and all at 3.72 Å", "energy_meV_per_magnetic_atom": 50}]}, "ground_state": {"method": "r²SCAN+U", "program": "dft", "energy_above_hull_meV_per_atom": 42}, "notes_on_the_results": {"notes": ["By their coarse meshes of k-points, the list's energies can be several meV off.", "The runs in the list of orders had another structure, spin state or filling of the orbitals than the ground state, so their energies don't measure the coupling of its spins.", "The crystal's relaxation began in space group C2/c with 16 atoms in the primitive cell, and didn't keep that symmetry.", "This is the lowest state found from 12 collinear starts. The list's distances and energies, per Mn or Cr atom, are from rougher runs with fewer k-points, on the structure to which parallel spins first relaxed. With the two compared states relaxed and with the full k-points, the best other state (spins opposed in all of the Mn–Mn pairs at 2.70 Å, half of Cr–Mn at 2.92 Å, all of Mn–Mn at 3.37 Å, half of Cr–Mn at 3.68 Å and half at 3.72 Å) lies 10.2 meV per Mn or Cr atom higher. The gap depends on the magnetic order: on the k-points of the final runs in r²SCAN+U, an order with opposed spins at +10.2 meV per Mn or Cr atom has a gap about 0.5 eV wider than the given order's. The list leaves out further states, from +37 up.", "Parallel spins gain 31 meV per Mn or Cr atom by a distortion that changes the crystal's symmetry, to which an opposed order led, and the comparison allows for that.", "The electrons with a U may settle in several states, and this is the lowest that a search found in this cell."]}}